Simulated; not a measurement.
{"property": "hyperfine couplings of a paramagnetic defect, as ESR and ENDOR would see them", "host": "hexagonal La₂O₃", "formula": "La2O3", "defect": "Al on a site of La next to an interstitial H", "symbol": "Al_La–H_i", "charge": 0, "spin_S": "1/2", "method": "Every coupling is calculated by DFT, and not measured, in the plane-wave PAW program VASP 6.6.1 (a patched build), with the tensors as in Szász, Hornos, Marsman and Gali (Phys. Rev. B 88, 075202). Each is under its method's name: the screened hybrid HSE06; DD-PBE0, an unscreened hybrid with a share of 1/ε∞ = 0.225 of exact exchange (with ε∞ from r²SCAN in our DFT code); the meta-GGA r²SCAN; or the GGA PBEsol. With less exact exchange a trapped carrier tends to spread further. The cell has 120 sites, on r²SCAN's lattice from our DFT code, with the Γ point alone, a cutoff of 400 eV and the PAW files Al_GW, H, La_GW and O. The starting structure and the spin came from an earlier search over sites, shapes and spins, in r²SCAN and HSE06 in our DFT code. HSE06 relaxed it at that spin, aiming at forces under 0.05 eV/Å. Each method was then made self-consistent at that one structure and spin, from HSE06's orbitals. The contact term includes VASP's perturbative term for the core's polarisation at O, which VASP finds with a GGA's potential in every method. It leaves out the frozen core's polarisation at Al and La. No quadrupole coupling is given for La, as the field gradient there depends too much on the PAW file or on spin–orbit coupling. The calculation is scalar-relativistic, with no spin–orbit coupling, and so has no g shift and no orbital term. It has no vibrations either. Nuclear spins, moments and abundances are from EasySpin's table, after Stone (IAEA INDC(NDS)-0658 and 0650).", "lab_check": "For nuclei other than transition-metal guests' own, the method passed its check against 73 measured couplings of 45 centres: HSE06's median error in a coupling's size was 7%, with 65 within 30%. DD-PBE0's was 7%, r²SCAN's 10% and PBEsol's 19%. HSE06's median error in 16 measured quadrupole couplings' sizes was 8%, and 58 of 71 centres had the point group of their source's model. Signs weren't checked, and many of the measured values were read from abstracts or from others' tables. Another 8 measured centres have no finished calculation.", "known_error": "In tests in HSE06 on a few centres, the largest coupling of the atom with the most spin changed by up to 7% in a cell twice as large (5 centres, in SiC, AlN, Si₃N₄ and HfO₂), by up to 3% with a higher cutoff and finer grids (9 centres), and by under 1% when relaxed further (10). In the first two of those tests, weaker couplings changed by up to 11% and 6%. All of those were at the Γ point. For five more centres in smaller cells of InGaZnO₄, In₂O₃ and ZnO, three of them at a mean-value point, the higher cutoff and finer grids changed none by over 4%. In narrower gaps the spin reaches further, and the errors are larger: for Se⁺ in Si, in PBEsol, 512 sites on a mesh changed the nearest Si's coupling by about 20%, and a weaker one by over a factor of two. Each PAW file was tested on a few small radicals or free ions, against all-electron X2C in PySCF in the same functional, with the coupling's operator by our own code. Each isotope below has VASP's error in a for the worst test with s-like spin, and for the worst with pure p or d spin, whose a comes from polarisation alone, where there was such a test. Those errors are percentages of the all-electron HSE06 value, and a positive one lies on the side away from zero. With p or d spin, much of r²SCAN's and PBEsol's difference from HSE06 in a is this error in the core's treatment, so b and the atoms' spins compare the functionals more fairly. The field gradients weren't tested in that way. Quadrupole couplings of B, Zn, Ga, Ge and In may be somewhat off. Searching 61 defects again, with three times the random moves, found a lower state at 7 of their 183 stable charges (4%).", "definitions": "Couplings are for H = S·A·I, with the state's whole spin S, and include the sign of the isotope's magnetic moment. The isotropic part a is the contact term. The axial part b is half of the dipolar principal value of largest size, so an axial tensor has a + 2b along its axis and a − b across it. At g = 2, 28.0 MHz splits a line by 1 mT. Vzz is the electric field gradient's principal value of largest size, and η is |Vxx − Vyy|/|Vzz|. In the methods other than HSE06, b and Vzz are from the principal values whose axes lie nearest to HSE06's. An atom's spin is the net spin, in electrons, of all the space that is nearer to it than to any other atom, so a vacancy's is shared among its neighbours. The parts by angular momentum are those within its PAW sphere, which misses much of a diffuse orbital and can take in some of a neighbour's. Places are in Å from the defect's middle. They and the axes are in the Cartesian frame of the primitive cell below. A small v is a vacancy.", "notes": ["In the search this charge was never the lowest, at any Fermi level in the gap, so it would be seen only out of equilibrium, as after light or irradiation.", "In HSE06 27% of the net spin lies on the half of the cell's atoms that are furthest from the defect and from its main spins, so the cell is too small for this state, and its couplings would be quite different in a real crystal.", "The quadrupole coupling of Al may be somewhat too small, through its PAW file."], "structure_in_HSE06": {"in_words": "One Al lies 0.88 Å from a 7-fold site of La, with 4 O at 1.79 to 1.80 Å. One H lies between the sites, with 1 O at 0.98 Å. Those two atoms are 2.50 Å apart.", "atoms_as_element_x_y_z_spin": ["Al 0.10 -0.88 -0.88 0.00", "H -0.10 0.88 0.88 0.00", "O 0.06 1.55 1.56 0.00", "O -1.35 0.08 -0.48 0.04", "O 0.08 -2.65 -0.64 0.00", "O 1.61 0.05 -0.63 0.00", "O 0.02 -0.83 -2.68 0.00", "La -1.98 2.54 -0.08 0.14", "La 2.03 2.53 -0.04 0.00", "La -1.97 0.22 3.02 0.00", "La 2.07 0.21 3.02 0.00", "O 0.07 3.69 -0.67 0.00", "O 0.05 -0.84 3.62 0.00", "La 2.04 0.31 -3.22 0.00", "La 0.05 -3.14 -3.24 0.00", "La -1.99 0.38 -3.14 0.11", "La 0.05 3.74 3.01 0.00", "O 2.34 -2.13 1.63 0.00", "O -2.22 -2.14 1.64 0.00", "O -1.89 2.53 3.65 0.00", "O -3.76 1.34 1.47 0.03"]}, "spin_on_all_atoms_by_element": {"HSE06": {"Al": 0.0, "H": 0.0, "La": 0.55, "O": 0.45}, "DD-PBE0": {"Al": 0.0, "H": 0.0, "La": 0.55, "O": 0.45}, "r²SCAN": {"Al": 0.0, "H": 0.0, "La": 0.57, "O": 0.43}, "PBEsol": {"Al": 0.0, "H": 0.0, "La": 0.58, "O": 0.41}}, "isotopes": {"²⁷Al": {"I": "5/2", "γ/2π_MHz/T": 11.103, "Q_barn": 0.1466, "natural_abundance_percent": 100.0, "tests_on_radicals": {"with s-like spin": {"all_electron_a_in_HSE06_MHz": 640, "VASP's_error_percent": {"HSE06": -1, "r²SCAN": -5, "PBEsol": 0}}, "with pure p spin": {"all_electron_a_in_HSE06_MHz": -118, "VASP's_error_percent": {"HSE06": 4, "r²SCAN": 11, "PBEsol": -4}}, "VASP's_error_in_b_in_HSE06_percent": 0}}, "¹H": {"I": "1/2", "γ/2π_MHz/T": 42.577, "natural_abundance_percent": 99.9885, "tests_on_radicals": {"with s-like spin": {"all_electron_a_in_HSE06_MHz": 1440, "VASP's_error_percent": {"HSE06": 0, "r²SCAN": 1, "PBEsol": 0}}}}, "¹³⁹La": {"I": "7/2", "γ/2π_MHz/T": 6.061, "Q_barn": 0.2, "natural_abundance_percent": 99.91, "tests_on_radicals": {"with pure d spin": "none", "with s-like spin": {"all_electron_a_in_HSE06_MHz": 2920, "VASP's_error_percent": {"HSE06": -8, "r²SCAN": -11, "PBEsol": -17}}, "VASP's_error_in_b_in_HSE06_percent": -2}}, "¹⁷O": {"I": "5/2", "γ/2π_MHz/T": -5.774, "Q_barn": -0.0256, "natural_abundance_percent": 0.038, "tests_on_radicals": {"with s-like spin": {"all_electron_a_in_HSE06_MHz": -275, "VASP's_error_percent": {"HSE06": 3, "r²SCAN": 15, "PBEsol": 6}}, "with pure p spin": {"all_electron_a_in_HSE06_MHz": -58.8, "VASP's_error_percent": {"HSE06": 5, "r²SCAN": 69, "PBEsol": 19}}, "VASP's_error_in_b_in_HSE06_percent": 2}}}, "about_the_shells": "No symmetry was imposed on the runs. The approximate point group has those of the crystal's operations that keep the nearby atoms within 0.07 Å (0.2 Å in a flexible network, if its bonds match), and the main spins and their couplings within 15%, in HSE06 or on a mesh if one was run. Spins and tensors are averaged over it, since the supercell and its k-point often have less symmetry than the defect. Where they split like nuclei by more than that, the group found is too low. A shell is the nuclei of one element that lie about as far from the defect's middle and whose principal values match within about 5% of the largest, by symmetry or by chance. Its values are their mean, and its place, neighbours and axis are those of one of them. Only the defect's own atoms, those with the most spin and the most strongly coupled are given, and none that lies nearly as close to the defect's image in the next cell. The values are for one frozen structure, whose spin can be gathered on fewer atoms than ESR finds. A real centre that hops or tunnels between like distortions shows their average, and one on another of the host's sites may differ.", "approximate_point_group": "C1", "shells": [{"nucleus": "²⁷Al", "count": 1, "role": "the defect's own", "place_Å": "0.10 -0.88 -0.88", "from_the_nearest_atom_with_the_most_spin_Å": 4.08, "neighbours": "4 O at 1.79 to 1.80 Å", "spin_on_each_atom": {"HSE06": 0.003, "DD-PBE0": 0.003, "r²SCAN": 0.003, "PBEsol": 0.004}, "spin_in_its_sphere_in_HSE06": {"s": 0.001, "d": 0.001}, "isotropic_a_MHz": {"HSE06": 12.3, "DD-PBE0": 12.3, "r²SCAN": 11.1, "PBEsol": 12.4}, "axial_b_MHz": {"HSE06": 0.27, "DD-PBE0": 0.27, "r²SCAN": 0.28, "PBEsol": 0.17}, "principal_values_in_HSE06_MHz": [12.8, 12.2, 11.9], "axis_of_b_in_HSE06": "0.69 -0.55 -0.47", "quadrupole_coupling_eQVzz/h_MHz": {"HSE06": 7.11, "DD-PBE0": 7.08, "r²SCAN": 6.8, "PBEsol": 6.82}, "η_in_HSE06": 0.47}, {"nucleus": "¹H", "count": 1, "role": "the defect's own", "place_Å": "-0.10 0.88 0.88", "from_the_nearest_atom_with_the_most_spin_Å": 2.69, "neighbours": "1 O at 0.98 Å and 3 La at 2.69 to 2.92 Å", "spin_on_each_atom": {"HSE06": 0.003, "DD-PBE0": 0.003, "r²SCAN": 0.003, "PBEsol": 0.003}, "isotropic_a_MHz": {"HSE06": 0.23, "DD-PBE0": 0.23, "r²SCAN": 0.2, "PBEsol": 0.2}, "axial_b_MHz": {"HSE06": 0.8, "DD-PBE0": 0.8, "r²SCAN": 0.78, "PBEsol": 0.73}, "principal_values_in_HSE06_MHz": [1.84, -0.87, -0.28], "axis_of_b_in_HSE06": "0.84 -0.22 0.49"}, {"nucleus": "¹³⁹La", "count": 1, "role": "the one with the most spin in HSE06", "place_Å": "-1.98 2.55 -0.08", "neighbours": "7 O at 2.33 to 2.80 Å and 1 H at 2.69 Å", "spin_on_each_atom": {"HSE06": 0.138, "DD-PBE0": 0.137, "r²SCAN": 0.139, "PBEsol": 0.129}, "spin_in_its_sphere_in_HSE06": {"s": 0.002, "p": 0.006, "d": 0.051, "f": 0.012}, "isotropic_a_MHz": {"HSE06": 53.0, "DD-PBE0": 52.1, "r²SCAN": 61.7, "PBEsol": 56.1}, "axial_b_MHz": {"HSE06": 10.5, "DD-PBE0": 10.8, "r²SCAN": 9.91, "PBEsol": 10.3}, "principal_values_in_HSE06_MHz": [74.1, 43.0, 42.1], "axis_of_b_in_HSE06": "0.67 0.62 0.41"}, {"nucleus": "¹³⁹La", "count": 1, "place_Å": "-1.99 0.38 -3.14", "from_the_nearest_atom_with_the_most_spin_Å": 3.74, "neighbours": "7 O at 2.33 to 2.92 Å", "spin_on_each_atom": {"HSE06": 0.111, "DD-PBE0": 0.11, "r²SCAN": 0.108, "PBEsol": 0.104}, "spin_in_its_sphere_in_HSE06": {"s": 0.001, "p": 0.004, "d": 0.046, "f": 0.008}, "isotropic_a_MHz": {"HSE06": 53.7, "DD-PBE0": 53.2, "r²SCAN": 52.7, "PBEsol": 56.5}, "axial_b_MHz": {"HSE06": 5.2, "DD-PBE0": 5.52, "r²SCAN": 5.07, "PBEsol": 5.95}, "principal_values_in_HSE06_MHz": [64.1, 51.0, 46.0], "axis_of_b_in_HSE06": "0.76 -0.35 -0.56"}, {"nucleus": "¹³⁹La", "count": 1, "place_Å": "-3.72 -0.83 -0.04", "from_the_nearest_atom_with_the_most_spin_Å": 3.8, "neighbours": "7 O at 2.41 to 2.99 Å", "spin_on_each_atom": {"HSE06": 0.122, "DD-PBE0": 0.121, "r²SCAN": 0.122, "PBEsol": 0.116}, "spin_in_its_sphere_in_HSE06": {"s": 0.001, "p": 0.005, "d": 0.046, "f": 0.01}, "isotropic_a_MHz": {"HSE06": 30.2, "DD-PBE0": 29.5, "r²SCAN": 35.8, "PBEsol": 34.0}, "axial_b_MHz": {"HSE06": 9.91, "DD-PBE0": 10.2, "r²SCAN": 9.57, "PBEsol": 9.79}, "principal_values_in_HSE06_MHz": [50.0, 20.7, 19.9], "axis_of_b_in_HSE06": "0.06 0.89 -0.45"}, {"nucleus": "¹³⁹La", "count": 1, "place_Å": "0.11 3.72 -3.11", "from_the_nearest_atom_with_the_most_spin_Å": 3.86, "neighbours": "7 O at 2.33 to 2.75 Å", "spin_on_each_atom": {"HSE06": 0.005, "DD-PBE0": 0.005, "r²SCAN": 0.007, "PBEsol": 0.008}, "spin_in_its_sphere_in_HSE06": {"d": 0.003, "f": 0.002}, "isotropic_a_MHz": {"HSE06": 23.2, "DD-PBE0": 23.4, "r²SCAN": 21.5, "PBEsol": 24.7}, "axial_b_MHz": {"HSE06": -0.36, "DD-PBE0": -0.36, "r²SCAN": -0.38, "PBEsol": -0.34}, "principal_values_in_HSE06_MHz": [23.6, 23.4, 22.4], "axis_of_b_in_HSE06": "0.31 0.27 0.91"}, {"nucleus": "¹³⁹La", "count": 1, "place_Å": "-3.87 -3.18 -3.11", "from_the_nearest_atom_with_the_most_spin_Å": 6.75, "neighbours": "7 O at 2.33 to 2.76 Å", "spin_on_each_atom": {"HSE06": 0.005, "DD-PBE0": 0.005, "r²SCAN": 0.006, "PBEsol": 0.007}, "spin_in_its_sphere_in_HSE06": {"d": 0.002, "f": 0.002}, "isotropic_a_MHz": {"HSE06": 21.2, "DD-PBE0": 21.4, "r²SCAN": 19.7, "PBEsol": 22.0}, "axial_b_MHz": {"HSE06": -0.37, "DD-PBE0": -0.37, "r²SCAN": -0.39, "PBEsol": -0.36}, "principal_values_in_HSE06_MHz": [21.7, 21.4, 20.4], "axis_of_b_in_HSE06": "-0.02 -0.44 0.90"}, {"nucleus": "¹⁷O", "count": 1, "place_Å": "-1.85 2.62 -2.47", "from_the_nearest_atom_with_the_most_spin_Å": 2.39, "neighbours": "4 La at 2.33 to 2.39 Å", "spin_on_each_atom": {"HSE06": 0.076, "DD-PBE0": 0.076, "r²SCAN": 0.071, "PBEsol": 0.065}, "spin_in_its_sphere_in_HSE06": {"p": 0.015}, "isotropic_a_MHz": {"HSE06": -2.23, "DD-PBE0": -2.1, "r²SCAN": -4.17, "PBEsol": -0.14}, "core's_part_of_a_in_HSE06_MHz": 2.8, "axial_b_MHz": {"HSE06": -4.01, "DD-PBE0": -4.02, "r²SCAN": -4.0, "PBEsol": -3.07}, "principal_values_in_HSE06_MHz": [-10.3, 1.88, 1.67], "axis_of_b_in_HSE06": "0.82 0.47 -0.33", "quadrupole_coupling_eQVzz/h_MHz": {"HSE06": 0.91, "DD-PBE0": 0.91, "r²SCAN": 0.85, "PBEsol": 0.77}, "η_in_HSE06": 0.49}], "agreement_between_methods": {"about": "Each is against HSE06. The overlap is 1 − Σ|s − s′|/Σ(|s| + |s′|) over all atoms, and is 1 where their spins are the same. The counts and the mean are over the shells above that have a principal value of 5 MHz or more in HSE06, and the mean is of the changes' sizes, in the principal value whose axis lies nearest to that of HSE06's largest. DD-PBE0 has nearly HSE06's share of exact exchange in this host, so their agreement is little test.", "DD-PBE0": {"overlap_of_the_atoms'_spins": 1.0, "shells_with_the_same_sign_of_a": "7 of 7", "same_strongest_shell": true, "mean_change_in_the_largest_principal_value_percent": 1}, "r²SCAN": {"overlap_of_the_atoms'_spins": 0.97, "shells_with_the_same_sign_of_a": "7 of 7", "same_strongest_shell": true, "mean_change_in_the_largest_principal_value_percent": 9}, "PBEsol": {"overlap_of_the_atoms'_spins": 0.93, "shells_with_the_same_sign_of_a": "7 of 7", "same_strongest_shell": true, "mean_change_in_the_largest_principal_value_percent": 10}}, "host_crystal": {"space_group": "P-3m1", "primitive_cell_Å": ["3.9352 0.0000 0.0000", "-1.9676 3.4080 0.0000", "0.0000 0.0000 6.1270"], "supercell_matrix": [[2, 4, 0], [2, -2, 0], [-1, -2, -2]], "nearest_image_Å": 13.6}, "run_times": ["a rough start in PBEsol or PBEsol+U, an HSE06 relaxation, and the couplings in HSE06 and then in the three other methods, in VASP (121 atoms): 9,542 s on 16 vCPUs (AMD EPYC)."]}